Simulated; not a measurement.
{"formula": "MgAl2TiO6", "space_group": "R3", "property": "point defect", "of": {"defect": "Be on Al's site", "site": ["Al", "3a", 0, 0, 0.2132]}, "method": {"name": "r²SCAN supercell at one k-point, searched from several starting structures in PBEsol, relaxed in VASP, given its energies by single points in our DFT code, corrected for its size, and set against HSE06's band edges", "program": "VASP 6.6.1 for the supercells' structures, with our DFT code for their energies, our DFT code for the band edges and the permittivity, and pydefect 0.10.1 for the correction", "known_error": "Twenty-four acceptors' levels were 0.26 eV from measured ones on average, and mostly too deep, and localised holes were up to 0.8 eV too deep; formation energies were 0.5 eV off for Schottky and Frenkel pairs, nearly all in halides, and a like calculation of neutral oxygen vacancies was 0.8 eV off. All those tests but the oxygen vacancies' had VASP's energies for the supercells, and not our DFT code's. The cells weren't relaxed again in our DFT code, which would usually change the energies only slightly. A capture's relaxation and emission peak are more sensitive to that."}, "notes": ["Its structure at a charge of +1 isn't described here, and may differ by bonds that are broken or made. Only the nearest neighbours are listed, so longer bonds may be left out. In such a compound of Ti, HSE06's gap may be too wide as well as too narrow, and the levels' depths err with it. The edges' error also passes into the formation energies of charged states, and of those with a shallow or localised carrier.", "The remaining notes are on the crystal's structure and ground state.", "In a wide-gap oxide of Ti, V, Nb, Ta, Mo or W, the gap in r²SCAN is typically 0 to 15% below the measured edge of absorption, by our tests."], "caution": "Some of these results are doubtful; see the notes after them.", "values": {"host_band_gap_eV": 5.24, "stable_charges": null, "transition_levels": [{"charges": "+2/+1", "above_valence_band_eV": null, "below_conduction_band_eV": null}, {"charges": "+1/0", "above_valence_band_eV": null, "below_conduction_band_eV": null}, {"charges": "0/-1", "above_valence_band_eV": 1.26, "below_conduction_band_eV": 3.98, "kind": "hole localised at the defect"}], "formation_energy_with_fermi_level_at_valence_band_top_eV": {"+2": null, "+1": null, "0": 2.35, "-1": 3.6}, "formation_energy_with_fermi_level_in_mid_gap_eV": 0.98, "growth_for_these_energies": {"favours_the_defect": "most", "chemical_potentials_from_elements_at_0_K_eV": {"Be": -5.09, "Al": -6.62}, "in_equilibrium_with": ["the phases into which the crystal would decompose, in its place", "O₂ gas at 1000 K and 1 bar", "solid Al₂O₃ from the Materials Project", "solid MgAl₂O₄ from the Materials Project", "solid Mg₃BeAl₈O₁₆ from the Materials Project"]}, "unpaired_electrons": {"+2": null, "+1": 0, "0": 1, "-1": 0}, "capture_of_a_carrier": {"charge_before": 0, "captures": "electron", "zero_phonon_line_eV": 3.98, "relaxation_energy_eV": 1.23, "mean_phonon_energy_meV": 70, "huang_rhys_factor": 17.5, "classical_barrier_to_nonradiative_capture_eV": 1.54, "emission_peak_if_radiative_eV": 2.75, "emission_width_at_300_K_eV": 0.74}}, "structure": {"cell": {"a": 4.918, "c": 13.263}, "sites": [["Mg", "3a", 0, 0, 0], ["Al", "3a", 0, 0, 0.2132], ["Al", "3a", 0, 0, 0.7088], ["Ti", "3a", 0, 0, 0.5036], ["O", "9b", 0.03, 0.3474, 0.7814], ["O", "9b", 0.0552, 0.7004, 0.2782]], "relaxed_in": "r²SCAN", "starting_structure": "a calculated one from the Alexandria database"}, "ground_state": {"method": "r²SCAN", "program": "our DFT code", "energy_above_hull_meV_per_atom": 46, "magnetic_order": "none"}, "notes_on_the_results": {"notes": ["Charges from +3 to −1 were calculated, in a supercell of 80 atoms whose images lie 9.8 Å apart. There, at one mean-value k-point, away from Γ, VASP relaxed 17 defect structures with PBEsol, and then, with r²SCAN, the best at each charge that the defect held. A relaxation stops, often at its first step in the second functional, once it is predicted to gain under 4 meV more in the first or 8 meV in the second, and that gain is counted. One that runs out of steps may have up to 50 meV left. The size correction (after Kumagai and Oba) uses a static permittivity of 13.8 to 15.0 by axis. Of two sites it is on the one that is lowest at a charge of −1, by 0.76 eV in PBEsol. Its other charges were started only there, and on another site its levels may differ.", "Aligned by the mean electrostatic potential, HSE06's valence-band top lies 0.80 eV below r²SCAN's, and its conduction-band bottom 0.55 eV above r²SCAN's, whose gap is 3.89 eV with the supercell's settings. Unless it is said below, a deep level stays put while those edges move, so its depth changes by that edge's shift.", "The formation energies and levels are from single points in our DFT code with r²SCAN, at the same k-point, on the structures that VASP relaxed: the perfect cell's and the defect's at charges of +3, +2, +1, 0 and −1, and also as the trapped hole distorts it. The elements' energies are our DFT code's too, as the chemical potentials are. The structures, the spins, the orbitals that decide which states count and the relaxation that follows a capture are VASP's. So are r²SCAN's own gap and band edges above, and the energy by which the perfect crystal traps a carrier, which therefore compares only roughly with the energies here.", "At the level (0/−1) the hole is localised on a pair of O that were 2.62 Å apart. Its energy is taken from the orbital that it empties, in the distorted cell with that orbital filled, since r²SCAN would spread it out, and moves with the valence-band top from r²SCAN to HSE06.", "At a charge of −1, it has 3 O at 1.58 Å, where Al had 6 O at 1.84 to 2.01 Å (of which 3 O are now 2.71 Å away), and lies 0.7 Å off the site. At a charge of +2, with one unpaired electron and 74% of the atoms' spin on two O, it has 4 O at 1.57 to 1.67 Å, where Al had 6 O at 1.84 to 2.01 Å (of which 2 O are now 2.39 to 2.61 Å away), and lies 0.7 Å off the site, and one O atom has moved 1.4 Å towards the defect's site, and two O have formed a bond of 1.42 Å. At a charge of 0 the defect has the localised hole. It is shared by two O, which close from 2.62 to 2.34 Å and hold 47% and 33% of its orbital.", "These energies put the crystal 46 meV per atom above its competing phases of other formulas, so it is taken as level with them, which narrows the chemical potentials' range or fixes them.", "At a charge of 0 the defect can capture an electron from the conduction-band bottom, which frees 3.98 eV. The atoms then move, by 1.8 amu^½ Å in mass-weighted distance, and give 1.23 eV to phonons, so the emission peaks at 2.75 eV. Of that relaxation, 0.34 eV is the correction for the cell's size, mostly for the ions' polarisation beyond it. The motion and its forces are only those within the cell. By the forces that set off that motion, the phonons' mean energy is 70 meV, and so the Huang–Rhys factor is 18. That makes the band 0.69 eV wide at half its height in the cold, and 0.74 eV at 300 K. The two states' parabolas cross 1.5 eV up, which is the classical barrier to capture without light. Any error in HSE06's gap passes into these energies. Stiff modes rule the phonons' mean energy, so the Huang–Rhys factor is a lower bound. The electron is taken from its band's edge, though by this method it first traps itself in this crystal, by 0.86 eV, which would lower the zero-phonon line by as much. In our tests in GaN, this method's emission peaks were 0.15 to 0.9 eV too low.", "A state at a charge of +3 isn't counted, since this method can't put a further, loosely held hole on the same footing as the trapped first one.", "The closed shell at a charge of +1 came out unstable beside a stable open one, from whose structure it wasn't started. So a lower form or spin of it may have been missed, and its energy and levels aren't settled. By this method a hole also traps itself in the perfect crystal, by 0.71 eV, so no more than the rest of its depth binds it to the defect.", "These numbers aren't settled, and are only for information. With the Fermi level at the valence-band top, the formation energy came out at 2.17 eV at a charge of +1.", "O₂ is taken as no richer than at 1000 K and 1 bar, and all else is at 0 K. With the Fermi level less than 1.64 eV below the conduction-band bottom its energy is below zero, so it would form until it had pushed the Fermi level back.", "With two or more holes, this defect may have a lower structure than the search found, since two O atoms can then bond, and not every pair was tried. So the values that this is likeliest to change aren't given, and the others are for the structures that were found."]}, "run_times": {"this_property": ["Our DFT code, r²SCAN single point (10 atoms, 100 k-points): 6 s on 4 vCPUs (Intel Xeon).", "Our DFT code, HSE06 single point with band energies (10 atoms, 4×4×4 k-mesh, bands at 2 k-points): 18 s on 16 vCPUs (Intel Xeon).", "Our DFT code, r²SCAN single point with band energies (10 atoms, 6×6×6 k-mesh, bands at 4 k-points): 11 s on 4 vCPUs (Intel Xeon).", "Our DFT code, r²SCAN DFPT Γ-point phonons, permittivity and Born charges with their ground state (10 atoms, 100 k-points, further k-points of its own for the field's response): 15 s on 16 vCPUs (Intel Xeon).", "pydefect, finite-size charge corrections, 24 runs: 2 to 4 s each on 4 vCPUs (AMD EPYC), summing to 62 s.", "Our DFT code, r²SCAN single point, 7 runs (80 atoms, 1 k-point): from 34 s (charged cell) to 61 s (spin-polarised, charged cell) on 4 vCPUs (Intel Xeon), summing to 5.4 min.", "Our DFT code, r²SCAN single point with band energies (10 atoms, 6×6×6 k-mesh, bands at 18 k-points): 7 s on 4 vCPUs (Intel Xeon).", "Its runs, timed or not, include those on the perfect crystal, and any on an element, but not those behind its hull of competing phases."]}}